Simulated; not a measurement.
{"formula": "C10H9ClN2O", "space_group": "P-1", "property": "relaxed structure and formation energy", "method": {"name": "r²SCAN+rVV10", "program": "dft", "known_error": "On molecular and organic crystals with hydrogen in our tests, none with a Hubbard U, it put 14 formation energies 0.1 eV per atom below their measured enthalpies, and made volumes 5% too small, on average. Its competing phases and elements may have used any of our builds. Put on one zero, their energies agreed within 0.13 meV per atom in nine of ten, but about one magnetic run in fifty ended in another state."}, "notes": ["The hull is built from a list of measured and predicted phases of these elements, in the same method. Most of those were relaxed by a learned potential and then loosely by DFT, which in a few left the potential's cell as it was.", "The formation energy leaves out zero-point energy, which matters with so much hydrogen, and in our tests those of compounds rich in N–H bonds lay 0.06 to 0.19 eV per atom below their measured enthalpies.", "The cohesive energy is relative to free atoms, and not to free molecules.", "An organic compound can lie far above the hull and still keep, since its bonds change only over high barriers.", "The groups are judged by their atoms' distances, and leave out bonds to metals.", "A label such as C1 counts that element's sites, in the structure's order.", "The formation energy is relative to graphite, H₂ molecules, O₂ molecules, N₂ molecules and Cl₂ molecules.", "Our list of phases has no other structure of this formula, so none was compared.", "In a crystal of molecules, the gap in r²SCAN+rVV10 was typically 35 to 45% narrower than by G₀W₀ in our tests."], "structure": {"cell": {"a": 5.797, "b": 7.264, "c": 11.185, "alpha": 103.98, "beta": 96.09, "gamma": 101.19}, "sites": [["C", "2i", 0.0157, 0.2854, 0.047], ["C", "2i", 0.0114, 0.9117, 0.2013], ["C", "2i", 0.0265, 0.4496, 0.641], ["C", "2i", 0.1459, 0.583, 0.7558], ["C", "2i", 0.2017, 0.2122, 0.8634], ["C", "2i", 0.2123, 0.5887, 0.3542], ["C", "2i", 0.2148, 0.3111, 0.9874], ["C", "2i", 0.1985, 0.8386, 0.0197], ["C", "2i", 0.2118, 0.9366, 0.1441], ["C", "2i", 0.4141, 0.7143, 0.4498], ["H", "2i", 0.1101, 0.389, 0.5642], ["H", "2i", 0.3574, 0.2317, 0.8181], ["H", "2i", 0.3524, 0.8586, 0.9737], ["H", "2i", 0.3823, 0.4047, 0.0379], ["H", "2i", 0.3516, 0.769, 0.5372], ["H", "2i", 0.3765, 0.0368, 0.1944], ["H", "2i", 0.4023, 0.4363, 0.2294], ["H", "2i", 0.5013, 0.8383, 0.419], ["H", "2i", 0.5492, 0.6345, 0.4679], ["O", "2i", 0.3625, 0.6579, 0.7946], ["N", "2i", 0.034, 0.381, 0.1737], ["N", "2i", 0.2509, 0.493, 0.2407], ["Cl", "2i", 0.0262, 0.0391, 0.3562]], "relaxed_in": "r²SCAN+rVV10", "before_relaxation": {"source": "a measured one from the Crystallography Open Database", "space_group": "P-1", "cell": {"a": 5.885, "b": 7.704, "c": 11.38, "alpha": 105.98, "beta": 94.72, "gamma": 101.25}, "sites": [["C", "2i", 0.0052, 0.2847, 0.0467], ["C", "2i", 0.0187, 0.9166, 0.198], ["C", "2i", 0.0374, 0.445, 0.6433], ["C", "2i", 0.1557, 0.5752, 0.7571], ["C", "2i", 0.1851, 0.2103, 0.8626], ["C", "2i", 0.1962, 0.5883, 0.3516], ["C", "2i", 0.1975, 0.3122, 0.9846], ["C", "2i", 0.2003, 0.8438, 0.0158], ["C", "2i", 0.2116, 0.944, 0.139], ["C", "2i", 0.3974, 0.7108, 0.4465], ["H", "2i", 0.1084, 0.3918, 0.5767], ["H", "2i", 0.3139, 0.2273, 0.8214], ["H", "2i", 0.3295, 0.8623, 0.9751], ["H", "2i", 0.3339, 0.399, 0.0253], ["H", "2i", 0.3384, 0.7786, 0.5169], ["H", "2i", 0.3486, 0.0288, 0.1812], ["H", "2i", 0.357, 0.45, 0.23], ["H", "2i", 0.4895, 0.7961, 0.4117], ["H", "2i", 0.4931, 0.6359, 0.4716], ["O", "2i", 0.3694, 0.6437, 0.7959], ["N", "2i", 0.0211, 0.3831, 0.1733], ["N", "2i", 0.2367, 0.4918, 0.2394], ["Cl", "2i", 0.0307, 0.0464, 0.3522]]}}, "values": {"formation_energy_eV_per_atom": -0.11, "energy_above_hull_meV_per_atom": 279, "cohesive_energy_eV_per_atom": 4.97, "band_gap_eV": 3.21, "gap_is_direct": false, "least_direct_gap_eV": 3.24, "density_g_per_cm3": 1.57, "volume_Å3_per_atom": 9.62, "magnetic_order": "none", "covalent_groups_of_non_metals_per_formula_unit": {"C10H9ClN2O": 1}, "dimensions_of_bonding": 0, "is_polar": false, "nearest_neighbours_Å": {"H–N": 1.05, "C–H": 1.07, "C–O": 1.25, "C–N": 1.36, "C–C": 1.37, "N–N": 1.38, "C–Cl": 1.74}, "neighbours": {"C1 and C6": "2 C at 1.37 to 1.48 Å and 1 N at 1.36 to 1.40 Å", "C2": "2 C at 1.39 Å (121° apart) and 1 Cl at 1.74 Å", "C3, C5, C7, C8 and C9": "1 H at 1.07 to 1.08 Å and 2 C at 1.37 to 1.42 Å (C–C–C 108 to 120°)", "C4": "1 O at 1.25 Å, 1 N at 1.40 Å and 1 C at 1.42 Å", "C10": "3 H at 1.09 Å and 1 C at 1.48 Å", "H1, H2, H3, H4, H5, H6, H8 and H9": "1 C at 1.07 to 1.09 Å", "H7": "1 N at 1.05 Å, facing 1 O at 1.66 Å (N–H···O 178°)", "O": "1 C at 1.25 Å", "N1": "1 N at 1.38 Å and 2 C at 1.40 Å", "N2": "1 H at 1.05 Å, 1 C at 1.36 Å and 1 N at 1.38 Å (C–N–N 108°)", "Cl": "1 C at 1.74 Å"}, "lowest_mixture_of_other_formulas": [{"formula": "C", "share_of_atoms": 0.435}, {"formula": "NH3·H2O", "space_group": "Pbca", "share_of_atoms": 0.304, "formation_energy_eV_per_atom": -0.675}, {"formula": "NH4Cl", "space_group": "P-43m", "share_of_atoms": 0.261, "formation_energy_eV_per_atom": -0.706, "structure_is_from": "the Materials Project"}], "energy_above_that_mixture_meV_per_atom": 279}, "measured": ["Measured at 294 K: a = 5.885 Å, b = 7.704 Å, c = 11.380 Å, α = 105.98°, β = 94.72° and γ = 101.25° (Duan et al., Acta Crystallographica E, 2006; COD 2209048). The relaxed volume is 8.1% smaller. In the measured cell, the relaxed fractional coordinates put every atom but H within 0.13 Å of its measured place, and every H within 0.34 Å. A measured place of H is often rough, above all where it was found with X-rays, which hardly see H and put it too near the atom that it is bonded to.", "Measured: volume 10.47 Å³/atom (294 K, diffraction)."], "notes_on_the_results": {"notes": ["DFT reaches this structure both by itself and after a learned potential has taken the relaxation's first steps. No distortion of lower symmetry was looked for, except any that an order of spins or orbitals brings, so the crystal may be unstable against one.", "Its volume ends 8% smaller than in the measured structure from which it began. The calculation leaves out thermal and zero-point expansion.", "The strongest bonds, judged by their lengths, form separate C₁₀H₉ON₂Cl groups, and the shortest contact between those is H–O at 1.66 Å. Between atoms other than H it is O–N at 2.70 Å.", "No moments survive from a start with parallel spins.", "The band gap is indirect, from the zone-boundary point k = (0, 0.5, −0.5) to the zone-boundary point k = (0, 0.5, 0). At their nearest, the two edges' k-points lie 0.29 Å⁻¹ apart. The least direct gap lies at the zone-boundary point k = (0, 0.5, −0.5). Here k is in the reciprocal axes of the conventional cell."]}, "run_times": {"relaxation_and_ground_state": ["The learned potential PET-MAD, first guess at the structure, which DFT may not use (46 atoms): 28 s on 4 vCPUs (AMD EPYC).", "r²SCAN+rVV10 single point, 2 runs (46 atoms, 24 k-points, spin-polarised): 12 s each on 16 vCPUs (AMD EPYC).", "r²SCAN+rVV10 relaxation, 5 runs (46 atoms): from 6 s (18 k-points, 2 steps) to 36 s (24 k-points, 16 steps) on 16 vCPUs (AMD EPYC), summing to 99 s.", "r²SCAN+rVV10 single point with band energies, 3 runs (46 atoms, 24 k-points): from 10 s (bands at 30 k-points) to 15 s (bands at 117 k-points) on 16 vCPUs (AMD EPYC), summing to 39 s.", "Together these used 45 vCPU-minutes."]}}